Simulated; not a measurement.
{"series": "Core levels after a step on several surfaces: WF₆ dissociates at its bond to F", "what_changes": "the surface", "about": "These values are gathered from the members' own records, and the series may have further members that aren't given here. A pair of members is compared in the methods that have both. The methods disagree on it if two put it in opposite orders, each by more than any stated margin, and it's otherwise too close to tell if one is within that margin. Signs are counted likewise. A percentage is null where the mean size is within the margin. Agreement between methods doesn't show that they're right.", "quantities": [{"quantity": "W 4f7/2 binding energy from the Fermi level, in eV", "methods_and_checks": ["Plane-wave PAW DFT in VASP 6.6.1, as the difference of total energies with and without a core hole, corrected on a surface for the hole's periodic images. Each functional takes the same structure, which r²SCAN+rVV10 in our DFT code relaxed, mostly from a learned potential's proposal. Each element's binding energies are tied to one measured line, so the functionals' agreement on their size shows little, and it's their changes between members that test them. The runs have a frozen core, and on our test molecules r²SCAN's 2p shifts of Al, Si, P and S were on average 6 to 7% larger than all-electron PySCF's, by up to 0.6 eV, and some metals' were off by as large a share or more. A small shift whose initial- and final-state parts nearly cancel can be off by a larger one. A member with unlike atoms of an element gives the sort that its note names. Unless the quantity names an element, that atom can be of another element from one member to the next, as the one that binds comes first. Outside metals each face has its own zero, its vacuum level, so a change of binding energy between faces includes that of their potentials, and spectra wouldn't show it as it stands. Members can differ in their site and coverage, and their own records have the known errors."], "members": [{"member": "Mo(110), with half a layer of O in threefold hollows (2×1)", "note": "4f7/2 of W in F5W, bonded to 5 F, and to 2 O of the surface; its own record has a doubt; its sort is unchecked against measurements", "r²SCAN": 34.3, "RPBE": 34.15, "PBEsol": 34.11}, {"member": "Ru(0001), with a quarter layer of O in hcp hollows (2×2)", "note": "4f7/2 of W in F5W, bonded to 5 F, and to O of the surface; its sort is unchecked against measurements", "r²SCAN": 34.56, "RPBE": 34.32, "PBEsol": 34.25}, {"member": "bare Al(111)", "note": "4f7/2 of W in F5W, bonded to 5 F, and to Al of the surface; its sort is unchecked against measurements", "r²SCAN": 32.81, "RPBE": 32.75, "PBEsol": 32.71}, {"member": "bare Co(0001)", "note": "4f7/2 of W in F5W, bonded to 5 F, and to Co of the surface; its own record has a doubt; its sort is unchecked against measurements", "r²SCAN": 33.57, "RPBE": 33.64, "PBEsol": 33.66}, {"member": "bare Ir(111)", "note": "4f7/2 of W in F5W, bonded to 5 F, and to Ir of the surface; its sort is unchecked against measurements", "r²SCAN": 34.24, "RPBE": 34.02, "PBEsol": 33.97}, {"member": "bare Mo(110)", "note": "4f7/2 of W in F5W, bonded to 5 F, and to 2 Mo of the surface; its own record has a doubt; its sort is unchecked against measurements", "r²SCAN": 32.88, "RPBE": 32.81, "PBEsol": 32.78}, {"member": "bare Pd(111)", "note": "4f7/2 of W in F5W, bonded to 5 F, and to 3 Pd of the surface; its sort is unchecked against measurements", "r²SCAN": 34.31, "RPBE": 34.12, "PBEsol": 34.07}, {"member": "bare Pt(111)", "note": "4f7/2 of W in F5W, bonded to 5 F, and to Pt of the surface; its own record has a doubt; its sort is unchecked against measurements", "r²SCAN": 34.71, "RPBE": 34.45, "PBEsol": 34.38}, {"member": "bare Rh(111)", "note": "4f7/2 of W in F5W, bonded to 5 F, and to Rh of the surface; its sort is unchecked against measurements", "r²SCAN": 34.26, "RPBE": 34.04, "PBEsol": 33.98}, {"member": "bare Ru(0001)", "note": "4f7/2 of W in F5W, bonded to 5 F, and to Ru of the surface; its sort is unchecked against measurements", "r²SCAN": 33.65, "RPBE": 33.54, "PBEsol": 33.51}, {"member": "bare TiN(100)", "note": "4f7/2 of W in F5W, bonded to 5 F, and to N of the surface; its own record has a doubt; its sort is unchecked against measurements", "r²SCAN": 32.85, "RPBE": 32.87, "PBEsol": 32.86}, {"member": "bare W(110)", "note": "4f7/2 of W in F5W, bonded to 5 F, and to 2 W of the surface; its sort is unchecked against measurements", "r²SCAN": 32.8, "RPBE": 32.73, "PBEsol": 32.7}], "agreement": {"margin": 0.1, "all methods": {"on_each_member's_sign": {"agree": 12, "disagree": 0}, "on_each_pair's_order": {"agree": 53, "disagree": 0, "too_close_to_tell": 13}}, "RPBE against r²SCAN": {"on_each_member's_sign": {"agree": 12, "disagree": 0}, "on_each_pair's_order": {"agree": 53, "disagree": 0, "too_close_to_tell": 13}, "mean_difference": -0.125, "mean_absolute_difference_as_percent_of_the_mean_size": 0.4, "mean_absolute_difference_in_changes_between_members_as_percent_of_their_mean_size": 14.5}, "PBEsol against r²SCAN": {"on_each_member's_sign": {"agree": 12, "disagree": 0}, "on_each_pair's_order": {"agree": 53, "disagree": 0, "too_close_to_tell": 13}, "mean_difference": -0.163, "mean_absolute_difference_as_percent_of_the_mean_size": 0.5, "mean_absolute_difference_in_changes_between_members_as_percent_of_their_mean_size": 17.8}}}, {"quantity": "F 1s binding energy from the Fermi level, in eV", "methods_and_checks": ["Plane-wave PAW DFT in VASP 6.6.1, as the difference of total energies with and without a core hole, corrected on a surface for the hole's periodic images. Each functional takes the same structure, which r²SCAN+rVV10 in our DFT code relaxed, mostly from a learned potential's proposal. Each element's binding energies are tied to one measured line, so the functionals' agreement on their size shows little, and it's their changes between members that test them. The runs have a frozen core, and on our test molecules r²SCAN's 2p shifts of Al, Si, P and S were on average 6 to 7% larger than all-electron PySCF's, by up to 0.6 eV, and some metals' were off by as large a share or more. A small shift whose initial- and final-state parts nearly cancel can be off by a larger one. A member with unlike atoms of an element gives the sort that its note names. Unless the quantity names an element, that atom can be of another element from one member to the next, as the one that binds comes first. Outside metals each face has its own zero, its vacuum level, so a change of binding energy between faces includes that of their potentials, and spectra wouldn't show it as it stands. Members can differ in their site and coverage, and their own records have the known errors."], "members": [{"member": "Mo(110), with half a layer of O in threefold hollows (2×1)", "note": "1s of F, bonded to 3 Mo of the surface; its own record has a doubt; its sort is unchecked against measurements", "r²SCAN": 684.35, "RPBE": 684.33, "PBEsol": 684.46}, {"member": "Ru(0001), with a quarter layer of O in hcp hollows (2×2)", "note": "1s of F, bonded to 2 Ru of the surface; its sort is unchecked against measurements", "r²SCAN": 682.79, "RPBE": 682.83, "PBEsol": 682.96}, {"member": "bare Al(111)", "note": "1s of F, bonded to Al of the surface; its sort is unchecked against measurements", "r²SCAN": 683.65, "RPBE": 683.64, "PBEsol": 683.76}, {"member": "bare Co(0001)", "note": "1s of F, bonded to 3 Co of the surface; its sort is unchecked against measurements", "r²SCAN": 683.78, "RPBE": 683.75, "PBEsol": 683.85}, {"member": "bare Ir(111)", "note": "1s of F, bonded to Ir of the surface; its sort is unchecked against measurements", "r²SCAN": 681.73, "RPBE": 681.87, "PBEsol": 681.94}, {"member": "bare Mo(110)", "note": "1s of F, bonded to 3 Mo of the surface; its own record has a doubt; its sort is unchecked against measurements", "r²SCAN": 684.66, "RPBE": 684.61, "PBEsol": 684.74}, {"member": "bare Pd(111)", "note": "1s of F, bonded to 3 Pd of the surface; its sort is unchecked against measurements", "r²SCAN": 681.94, "RPBE": 682.0, "PBEsol": 682.11}, {"member": "bare Pt(111)", "note": "1s of F, bonded to Pt of the surface; its own record has a doubt; its sort is unchecked against measurements", "r²SCAN": 681.28, "RPBE": 681.41, "PBEsol": 681.45}, {"member": "bare Rh(111)", "note": "1s of F, bonded to 3 Rh of the surface; its sort is unchecked against measurements", "r²SCAN": 682.61, "RPBE": 682.65, "PBEsol": 682.78}, {"member": "bare Ru(0001)", "note": "1s of F, bonded to 3 Ru of the surface; its sort is unchecked against measurements", "r²SCAN": 683.12, "RPBE": 683.15, "PBEsol": 683.27}, {"member": "bare TiN(100)", "note": "1s of F, bonded to Ti of the surface; its own record has a doubt; its sort is unchecked against measurements", "r²SCAN": 683.91, "RPBE": 683.86, "PBEsol": 683.89}, {"member": "bare W(110)", "note": "1s of F, bonded to 2 W of the surface; its sort is unchecked against measurements", "r²SCAN": 684.33, "RPBE": 684.34, "PBEsol": 684.45}], "agreement": {"margin": 0.1, "all methods": {"on_each_member's_sign": {"agree": 12, "disagree": 0}, "on_each_pair's_order": {"agree": 63, "disagree": 0, "too_close_to_tell": 3}}, "RPBE against r²SCAN": {"on_each_member's_sign": {"agree": 12, "disagree": 0}, "on_each_pair's_order": {"agree": 65, "disagree": 0, "too_close_to_tell": 1}, "mean_difference": 0.0242, "mean_absolute_difference_as_percent_of_the_mean_size": 0.0, "mean_absolute_difference_in_changes_between_members_as_percent_of_their_mean_size": 5.5}, "PBEsol against r²SCAN": {"on_each_member's_sign": {"agree": 12, "disagree": 0}, "on_each_pair's_order": {"agree": 63, "disagree": 0, "too_close_to_tell": 3}, "mean_difference": 0.126, "mean_absolute_difference_as_percent_of_the_mean_size": 0.0, "mean_absolute_difference_in_changes_between_members_as_percent_of_their_mean_size": 5.2}}}, {"quantity": "shift from the substrate's own line, of a surface atom that the species has changed, in eV", "methods_and_checks": ["Plane-wave PAW DFT in VASP 6.6.1, as the difference of total energies with and without a core hole, corrected on a surface for the hole's periodic images. Each functional takes the same structure, which r²SCAN+rVV10 in our DFT code relaxed, mostly from a learned potential's proposal. Each element's binding energies are tied to one measured line, so the functionals' agreement on their size shows little, and it's their changes between members that test them. The runs have a frozen core, and on our test molecules r²SCAN's 2p shifts of Al, Si, P and S were on average 6 to 7% larger than all-electron PySCF's, by up to 0.6 eV, and some metals' were off by as large a share or more. A small shift whose initial- and final-state parts nearly cancel can be off by a larger one. A member with unlike atoms of an element gives the sort that its note names. Unless the quantity names an element, that atom can be of another element from one member to the next, as the one that binds comes first. Outside metals each face has its own zero, its vacuum level, so a change of binding energy between faces includes that of their potentials, and spectra wouldn't show it as it stands. Members can differ in their site and coverage, and their own records have the known errors."], "members": [{"member": "Mo(110), with half a layer of O in threefold hollows (2×1)", "note": "3d5/2 of surface Mo bonded to O and 10 Mo, and to F of the species; its own record has a doubt; its sort is unchecked against measurements", "r²SCAN": 0.21, "RPBE": 0.16, "PBEsol": 0.17}, {"member": "Ru(0001), with a quarter layer of O in hcp hollows (2×2)", "note": "3d5/2 of surface Ru bonded to 9 Ru, and to F of the species; its sort is unchecked against measurements", "r²SCAN": -0.27, "RPBE": -0.25, "PBEsol": -0.23}, {"member": "bare Al(111)", "note": "2p3/2 of surface Al bonded to 8 Al, and to F of the species; its sort is unchecked against measurements", "r²SCAN": 0.21, "RPBE": 0.25, "PBEsol": 0.23}, {"member": "bare Co(0001)", "note": "2p3/2 of surface Co bonded to 9 Co, and to F of the species; its own record has a doubt; its sort is unchecked against measurements", "r²SCAN": -0.1, "RPBE": -0.19, "PBEsol": -0.2}, {"member": "bare GaAs(110)", "note": "2p3/2 of surface Ga bonded to 3 As, and to F of the species; its sort is unchecked against measurements", "r²SCAN": -0.05, "HSE06": 0.0, "PBEsol": -0.07}, {"member": "bare GaN(10-10)", "note": "2p3/2 of surface Ga bonded to 3 N, and to F of the species; its sort is unchecked against measurements", "r²SCAN": 0.51, "HSE06": 0.56, "PBEsol": 0.47}, {"member": "bare InAs(110)", "note": "3d5/2 of surface In bonded to 3 As, and to F of the species; its sort is unchecked against measurements", "r²SCAN": -0.07, "HSE06": -0.03, "PBEsol": -0.08}, {"member": "bare InP(110)", "note": "3d5/2 of surface In bonded to 3 P, and to F of the species; its sort is unchecked against measurements", "r²SCAN": -0.07, "HSE06": -0.02, "PBEsol": -0.08}, {"member": "bare Ir(111)", "note": "4f7/2 of surface Ir bonded to 9 Ir, and to F of the species; the mean of 2 at -0.25 and 1 at 0.14 in r²SCAN; its sort is unchecked against measurements", "r²SCAN": -0.12, "RPBE": -0.13, "PBEsol": -0.12}, {"member": "bare MgO(100)", "note": "2p3/2 of surface Mg bonded to 4 O, and to 2 F of the species; its sort is unchecked against measurements", "r²SCAN": 0.64, "HSE06": 0.71, "PBEsol": 0.64}, {"member": "bare Mo(110)", "note": "3d5/2 of surface Mo bonded to 10 Mo, and to F of the species; its own record has a doubt; its sort is unchecked against measurements", "r²SCAN": -0.12, "RPBE": -0.13, "PBEsol": -0.12}, {"member": "bare Pd(111)", "note": "3d5/2 of surface Pd bonded to 9 Pd, and to F of the species; its sort is unchecked against measurements", "r²SCAN": -0.27, "RPBE": -0.29, "PBEsol": -0.29}, {"member": "bare Pt(111)", "note": "4f7/2 of surface Pt bonded to 9 Pt, and to F of the species; its own record has a doubt; its sort is unchecked against measurements", "r²SCAN": 0.47, "RPBE": 0.39, "PBEsol": 0.38}, {"member": "bare Rh(111)", "note": "3d5/2 of surface Rh bonded to 9 Rh, and to F of the species; its sort is unchecked against measurements", "r²SCAN": -0.35, "RPBE": -0.38, "PBEsol": -0.36}, {"member": "bare Ru(0001)", "note": "3d5/2 of surface Ru bonded to 9 Ru, and to F of the species; its sort is unchecked against measurements", "r²SCAN": -0.24, "RPBE": -0.23, "PBEsol": -0.2}, {"member": "bare W(110)", "note": "4f7/2 of surface W bonded to 10 W, and to F of the species; its sort is unchecked against measurements", "r²SCAN": 0.03, "RPBE": 0.03, "PBEsol": 0.04}, {"member": "bare monoclinic HfO₂(-111)", "note": "1s of surface O bonded to 2 Hf, and to W of the species; its sort is unchecked against measurements", "r²SCAN": 0.82, "HSE06": 0.9, "PBEsol": 0.72}, {"member": "bare wurtzite ZnO(10-10)", "note": "2p3/2 of surface Zn bonded to 3 O, and to F of the species; the mean of 1 at 0.26 and 2 at 0.77 in r²SCAN; its sort is unchecked against measurements", "r²SCAN": 0.6, "HSE06": 0.67, "PBEsol": 0.55}], "agreement": {"margin": 0.1, "all methods": {"on_each_member's_sign": {"agree": 13, "disagree": 0, "too_close_to_tell": 5}, "on_each_pair's_order": {"agree": 120, "disagree": 0, "too_close_to_tell": 33}}, "PBEsol against r²SCAN": {"on_each_member's_sign": {"agree": 13, "disagree": 0, "too_close_to_tell": 5}, "on_each_pair's_order": {"agree": 120, "disagree": 0, "too_close_to_tell": 33}, "mean_difference": -0.0211, "mean_absolute_difference_as_percent_of_the_mean_size": 11.7, "mean_absolute_difference_in_changes_between_members_as_percent_of_their_mean_size": 11.7}, "RPBE against r²SCAN": {"on_each_member's_sign": {"agree": 9, "disagree": 0, "too_close_to_tell": 2}, "on_each_pair's_order": {"agree": 41, "disagree": 0, "too_close_to_tell": 14}, "mean_difference": -0.02, "mean_absolute_difference_as_percent_of_the_mean_size": 15.1, "mean_absolute_difference_in_changes_between_members_as_percent_of_their_mean_size": 16.2}, "HSE06 against r²SCAN": {"on_each_member's_sign": {"agree": 4, "disagree": 0, "too_close_to_tell": 3}, "on_each_pair's_order": {"agree": 16, "disagree": 0, "too_close_to_tell": 5}, "mean_difference": 0.0586, "mean_absolute_difference_as_percent_of_the_mean_size": 14.9, "mean_absolute_difference_in_changes_between_members_as_percent_of_their_mean_size": 3.8}}}, {"quantity": "W 4f7/2 binding energy from the clean face's vacuum level, in eV", "methods_and_checks": ["Plane-wave PAW DFT in VASP 6.6.1, as the difference of total energies with and without a core hole, corrected on a surface for the hole's periodic images. Each functional takes the same structure, which r²SCAN+rVV10 in our DFT code relaxed, mostly from a learned potential's proposal. Each element's binding energies are tied to one measured line, so the functionals' agreement on their size shows little, and it's their changes between members that test them. The runs have a frozen core, and on our test molecules r²SCAN's 2p shifts of Al, Si, P and S were on average 6 to 7% larger than all-electron PySCF's, by up to 0.6 eV, and some metals' were off by as large a share or more. A small shift whose initial- and final-state parts nearly cancel can be off by a larger one. A member with unlike atoms of an element gives the sort that its note names. Unless the quantity names an element, that atom can be of another element from one member to the next, as the one that binds comes first. Outside metals each face has its own zero, its vacuum level, so a change of binding energy between faces includes that of their potentials, and spectra wouldn't show it as it stands. Members can differ in their site and coverage, and their own records have the known errors."], "members": [{"member": "bare GaAs(110)", "note": "4f7/2 of W in F5W, bonded to 5 F, and to As of the surface; its own record has a doubt; its sort is unchecked against measurements. Its energy was slow to settle, probably as electrons drifted into a level that the hole pulls down, so every functional's value may include some or all of that transfer.", "r²SCAN": 40.22, "HSE06": 40.69, "PBEsol": 39.74}, {"member": "bare GaN(10-10)", "note": "4f7/2 of W in F5W, bonded to 5 F, and to N of the surface; its own record has a doubt; its sort is unchecked against measurements. Its energy was slow to settle, probably as electrons drifted into a level that the hole pulls down, so every functional's value may include some or all of that transfer.", "r²SCAN": 41.21, "HSE06": 41.8, "PBEsol": 40.79}, {"member": "bare InAs(110)", "note": "4f7/2 of W in F5W, bonded to 5 F, and to As of the surface; its own record has a doubt; its sort is unchecked against measurements. Its energy was slow to settle, probably as electrons drifted into a level that the hole pulls down, so every functional's value may include some or all of that transfer.", "r²SCAN": 40.01, "HSE06": 40.43, "PBEsol": 39.58}, {"member": "bare InP(110)", "note": "4f7/2 of W in F5W, bonded to 5 F, and to P of the surface; its own record has a doubt; its sort is unchecked against measurements. Its energy was slow to settle, probably as electrons drifted into a level that the hole pulls down, so every functional's value may include some or all of that transfer.", "r²SCAN": 40.3, "HSE06": 40.79, "PBEsol": 39.83}, {"member": "bare MgO(100)", "note": "4f7/2 of W in F5W, bonded to 5 F, and to 2 O of the surface; its own record has a doubt; its sort is unchecked against measurements. Its energy was slow to settle, probably as electrons drifted into a level that the hole pulls down, so every functional's value may include some or all of that transfer. Its values, but for PBEsol's, are from a second start, which stops sooner, with less transfer of electrons, and where a transfer is real the first may be the better.", "r²SCAN": 40.97, "HSE06": 41.31, "PBEsol": 40.46}, {"member": "bare monoclinic HfO₂(-111)", "note": "4f7/2 of W in F5W, bonded to 5 F, and to 2 O of the surface; its own record has a doubt; its sort is unchecked against measurements. Its energy was slow to settle, probably as electrons drifted into a level that the hole pulls down, so every functional's value may include some or all of that transfer.", "r²SCAN": 42.44, "HSE06": 43.01, "PBEsol": 41.89}, {"member": "bare wurtzite ZnO(10-10)", "note": "4f7/2 of W in F5W, bonded to 5 F, and to O of the surface; its own record has a doubt; its sort is unchecked against measurements. Its energy was slow to settle, probably as electrons drifted into a level that the hole pulls down, so every functional's value may include some or all of that transfer.", "r²SCAN": 41.82, "HSE06": 42.71, "PBEsol": 41.24}], "agreement": {"margin": 0.1, "all methods": {"on_each_member's_sign": {"agree": 7, "disagree": 0}, "on_each_pair's_order": {"agree": 20, "disagree": 0, "too_close_to_tell": 1}}, "HSE06 against r²SCAN": {"on_each_member's_sign": {"agree": 7, "disagree": 0}, "on_each_pair's_order": {"agree": 20, "disagree": 0, "too_close_to_tell": 1}, "mean_difference": 0.539, "mean_absolute_difference_as_percent_of_the_mean_size": 1.3, "mean_absolute_difference_in_changes_between_members_as_percent_of_their_mean_size": 18.3}, "PBEsol against r²SCAN": {"on_each_member's_sign": {"agree": 7, "disagree": 0}, "on_each_pair's_order": {"agree": 20, "disagree": 0, "too_close_to_tell": 1}, "mean_difference": -0.491, "mean_absolute_difference_as_percent_of_the_mean_size": 1.2, "mean_absolute_difference_in_changes_between_members_as_percent_of_their_mean_size": 6.7}}}, {"quantity": "F 1s binding energy from the clean face's vacuum level, in eV", "methods_and_checks": ["Plane-wave PAW DFT in VASP 6.6.1, as the difference of total energies with and without a core hole, corrected on a surface for the hole's periodic images. Each functional takes the same structure, which r²SCAN+rVV10 in our DFT code relaxed, mostly from a learned potential's proposal. Each element's binding energies are tied to one measured line, so the functionals' agreement on their size shows little, and it's their changes between members that test them. The runs have a frozen core, and on our test molecules r²SCAN's 2p shifts of Al, Si, P and S were on average 6 to 7% larger than all-electron PySCF's, by up to 0.6 eV, and some metals' were off by as large a share or more. A small shift whose initial- and final-state parts nearly cancel can be off by a larger one. A member with unlike atoms of an element gives the sort that its note names. Unless the quantity names an element, that atom can be of another element from one member to the next, as the one that binds comes first. Outside metals each face has its own zero, its vacuum level, so a change of binding energy between faces includes that of their potentials, and spectra wouldn't show it as it stands. Members can differ in their site and coverage, and their own records have the known errors."], "members": [{"member": "bare GaAs(110)", "note": "1s of F, bonded to Ga of the surface; its sort is unchecked against measurements", "r²SCAN": 688.13, "HSE06": 688.03, "PBEsol": 688.15}, {"member": "bare GaN(10-10)", "note": "1s of F in F5W, bonded to W, and to Ga of the surface; its sort is unchecked against measurements", "r²SCAN": 690.85, "HSE06": 690.83, "PBEsol": 690.8}, {"member": "bare InAs(110)", "note": "1s of F, bonded to In of the surface; its sort is unchecked against measurements", "r²SCAN": 687.29, "HSE06": 687.14, "PBEsol": 687.31}, {"member": "bare InP(110)", "note": "1s of F, bonded to In of the surface; its sort is unchecked against measurements", "r²SCAN": 687.45, "HSE06": 687.32, "PBEsol": 687.47}, {"member": "bare MgO(100)", "note": "1s of F, bonded to 5 Mg of the surface; its sort is unchecked against measurements", "r²SCAN": 690.34, "HSE06": 690.09, "PBEsol": 690.26}, {"member": "bare monoclinic HfO₂(-111)", "note": "1s of F, bonded to 2 Hf of the surface; its sort is unchecked against measurements", "r²SCAN": 689.39, "HSE06": 689.29, "PBEsol": 689.42}, {"member": "bare wurtzite ZnO(10-10)", "note": "1s of F, bonded to 2 Zn of the surface; its sort is unchecked against measurements", "r²SCAN": 688.97, "HSE06": 688.87, "PBEsol": 688.96}], "agreement": {"margin": 0.1, "all methods": {"on_each_member's_sign": {"agree": 7, "disagree": 0}, "on_each_pair's_order": {"agree": 21, "disagree": 0}}, "HSE06 against r²SCAN": {"on_each_member's_sign": {"agree": 7, "disagree": 0}, "on_each_pair's_order": {"agree": 21, "disagree": 0}, "mean_difference": -0.121, "mean_absolute_difference_as_percent_of_the_mean_size": 0.0, "mean_absolute_difference_in_changes_between_members_as_percent_of_their_mean_size": 4.6}, "PBEsol against r²SCAN": {"on_each_member's_sign": {"agree": 7, "disagree": 0}, "on_each_pair's_order": {"agree": 21, "disagree": 0}, "mean_difference": -0.00714, "mean_absolute_difference_as_percent_of_the_mean_size": 0.0, "mean_absolute_difference_in_changes_between_members_as_percent_of_their_mean_size": 2.8}}}]}